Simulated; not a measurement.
{"reaction": "[Bi(H₂O)₈]³⁺ + C₂O₄²⁻ ⇌ [Bi(C₂O₄)(H₂O)₆]⁺ + 2 H₂O", "what": "Binding of C₂O₄²⁻, to give Bi(III) with 1 × oxalate, at a net charge of +1", "ligand": {"name": "oxalate", "as_a_neutral_molecule": "C₂H₂O₄", "SMILES_without_its_movable_protons,_and_with_its_donors_numbered": "[O-:1]C(=[O:2])C([O-:3])=[O:4]"}, "about": "An equilibrium in water at 25 °C and infinite dilution, of the sort that decides what wet etches, cleans and polishes dissolve and keep in solution. A complex here has one central atom, and is given in its lowest form found, with whatever number of bound waters that has. Ions and ligands are crossed to fill series, so many of these species would really precipitate, polymerise or react further, or form too slowly to be seen, and none of that is considered.", "series": ["Binding of C₂O₄²⁻, to give M(III) with 1 × oxalate, at a net charge of +1", "Binding of L, with a charge of −2, to give Bi(III) with 1 × L, at a net charge of +1", "Binding of C₂O₄²⁻, to give Bi(III) with n × oxalate, at a net charge of +3 − 2n"], "method": {"solvent": "There are two models of the water, both inside a continuum. The fuller one gives each solute 12 explicit outer waters, beyond any that are bound to its centre. The other has no outer waters. The continuum has no hydrogen bonds, and hydrates small or highly charged ions too weakly, so without outer waters a reaction that neutralises charge is often too favourable by many powers of ten.", "structures": "The learned potential OrbMol-v2, with a cheap continuum and corrections from DFT, searched the number of bound waters, the donors, the protons' places, the shape and the conformation. The lowest forms were then relaxed in B3LYP-D4 by PySCF, in C-PCM water with SMD's radii, with def2-SVP on H to F, def2-TZVP on heavier atoms (less the main groups' f functions), and diffuse functions on N, chalcogens and halogens. They were ranked by their free energy in ωB97M-V, the main method, less 8 kJ/mol for each bound water, which is our estimate of its gain from outer waters. The lowest was given outer waters, as were any close second and any likely form with one or two more bound waters, which may last only among outer ones. The lowest of those was then taken, by that method and the potential's vibrations, or by DFT's own where those were in doubt. It's used in every method. The model with no outer waters uses the form from which that cluster was begun, which needn't be its own lowest. Except under its clusters, a species is described below as it is with no outer waters.", "outer_waters": "The learned potential searched about 250 arrangements of the outer waters on that form, and B3LYP-D4 relaxed the whole of the likeliest cluster in which the solute keeps its protons and ligands. Its vibrations are from one-sided differences of DFT's forces, less the potential's estimate of their anharmonic error. A solute X has the chemical potential of X(H₂O)₁₂, less that of (H₂O)₁₂ at a twelfth of the liquid's concentration. One minimum so stands for the liquid's many arrangements. Bound waters may come off as it relaxes, which leaves more than 12 outer ones, and those further ones are subtracted at water's own chemical potential. The solute's conformation isn't searched again among the waters, so it may keep an inner hydrogen bond that they would really open. A free ligand, or an ion with only water's ligands, usually has the mean of two or three independent searches. Any CCSD(T) value with outer waters is ωB97M-V's, plus what CCSD(T) changes in the reaction without them, in which each proton is for this counted as H₃O⁺ less H₂O. There is none if a species has another form among the waters.", "free_energies": "All methods share the terms for nuclear motion: a rigid rotor with B3LYP-D4's unscaled harmonic vibrations, from differences of its forces, with Grimme's free-rotor entropy for modes under about 100 cm⁻¹. Small imaginary wavenumbers, which waters' nearly free turns often give, count as real. The terms include the spin's multiplicity and the symmetry number, which for a complex and its clusters is that of its donors on the nearest ideal polyhedron, halved if it's chiral and its ligand isn't. A linear complex has the whole molecule's, if that is larger. Other forms, conformers and orbital degeneracy aren't counted. Solutes are at 1 mol/L, and water is the pure liquid.", "energies": "Final energies are single points by PySCF, in the def2-TZVPD basis with density fitting, in SMD's continuum of water at 25 °C, with SMD18's radii for Br and I and at least 2 Å for each metal. Elements past Kr have def2's scalar-relativistic core potentials, and there is no other relativity, no spin–orbit coupling and no counterpoise correction. The second continuum is C-PCM, with 1.2 times the van der Waals radii (1.32 Å for H, and at least 2.4 Å for metals) and no surface tensions. The values in a vacuum are on the same structures. There most ions with two or more negative charges don't bind their last electrons, which only the basis holds in. CCSD(T) is a composite estimate of its basis limit in a vacuum, with ωB97M-V's solvation energy added: Hartree–Fock in quadruple zeta, MP2's correlation extrapolated from triple and quadruple zeta (both by PySCF), and Psi4's DLPNO-CCSD(T) less its local MP2 in triple zeta, with its normal cut-offs, but for a tight one on pairs and looser ones on triples. The bases are jun-cc-pV(n+d)Z for H, B to F and Al to Cl, cc-pwCVnZ for the d block, and aug-cc-pwCVnZ less its highest diffuse shell for the heavier p block, with core potentials from Cu on. The d block's outer cores and the heavier p block's d shells are correlated, and other cores are frozen. On 14 small reactions of ours, the local approximation was 0.014 eV (0.6% of their mean size) from canonical CCSD(T) on average, and at most 0.04 eV (3%), and bound every complex a little too weakly.", "water": "With outer waters, a water molecule's chemical potential is the step from (H₂O)₁₂ to (H₂O)₁₃, by the means of about 16 searches of each. Without them, it's that of one molecule in the continuum, at 55.34 mol/L.", "properties": "Charges, spins and Wiberg's bond orders are of ωB97M-V's orbitals in SMD, in intrinsic atomic orbitals that are built on the free atoms' Hartree–Fock orbitals. The frontier levels are that calculation's too, where the lowest empty one is often a diffuse state, and the dipole is about the centre of mass.", "tests": "Of 464 species that were searched again with twice the starts, 13 came out over 14 kJ/mol lower with outer waters, which is 2.5 powers of ten in a constant, and 13 as much higher. The largest fall was 25 kJ/mol. Of 925 searches of outer waters on ions that had several, 1 ended over 25 kJ/mol above their middle one, or the lower of two. Such a stray is left out, but wouldn't be noticed in a complex with a ligand, which nearly always has only one. In 189 reactions with no outer waters, ωB97M-V/def2-QZVPPD was 2.9 kJ/mol from the main method on average (4.2% of their free energies' mean size). In 189 reactions with no outer waters, ωB97M-V by Psi4 was 0.9 kJ/mol from the main method on average (1.3% of their free energies' mean size).", "runs": "The runs below include those on rival forms, whose warnings needn't apply to the forms that are used."}, "results": [{"model": "with 12 outer waters", "equation": "[Bi(H₂O)₈]³⁺ + C₂O₄²⁻ ⇌ [Bi(C₂O₄)(H₂O)₆]⁺ + 2 H₂O", "known_error": "Against 553 binding constants that were measured, or follow from measured constants, ωB97M-V's values with 12 outer waters were 2.5 powers of ten off on average (50% of their mean size), with a mean error of +1.8. The other methods' average misses were: PBE0-D3(BJ) 3.3, r²SCAN-D4 2.9, CCSD(T) 2.5 (on 131). Between like-charged cases that differ only in the ion or the ligand, the 2741 changes were off by 67% of their measured mean size, and 92% of the 1754 of a power of ten or more had the right sign. Within one oxidation state, the 2708 changes were off by 67% of their measured mean size, and 92% of the 1736 of a power of ten or more had the right sign. The check of ωB97M-V, whose marks were 2 powers of ten, 50% and 85%, was missed. For the 172 with a ligand that we class, like this one, as binding by two donors, the mean error was +2.3, with a standard deviation of 1.8. For the 22 with this case's charges, the mean error was +1.6, with a standard deviation of 1.7. For the 3 with this ion, the mean error was +3.4. For the 9 with this ligand, the mean error was +1.9, with a standard deviation of 1.5.", "scatter": "Independent searches of one solute's outer waters scatter by about 6 kJ/mol, which here is a standard deviation of about 1.4 in the value.", "log₁₀ K of binding": {"ωB97M-V": 12.9, "PBE0-D3(BJ)": 13.6, "r²SCAN-D4": 13.0, "CCSD(T)": 17.0}, "agreement": "The 4 methods agree in sign, and span 4.1, or 32% of ωB97M-V's value. They share the structures and the model of the water, whose errors aren't in that spread."}, {"model": "with no outer waters", "equation": "[Bi(H₂O)₈]³⁺ + C₂O₄²⁻ ⇌ [Bi(C₂O₄)(H₂O)₆]⁺ + 2 H₂O", "known_error": "Against 553 binding constants that were measured, or follow from measured constants, ωB97M-V's values with no outer waters were 9.3 powers of ten off on average (185% of their mean size), with a mean error of +9.3. The other methods' average misses were: PBE0-D3(BJ) 10.0, r²SCAN-D4 10.1, LC-ωPBE-D3(BJ) 10.4, CCSD(T) 9.1 (on 188). Between like-charged cases that differ only in the ion or the ligand, the 2741 changes were off by 121% of their measured mean size, and 93% of the 1754 of a power of ten or more had the right sign. Within one oxidation state, the 2708 changes were off by 120% of their measured mean size, and 93% of the 1736 of a power of ten or more had the right sign. The check of ωB97M-V, whose marks were 2 powers of ten, 50% and 85%, was missed. For the 172 with a ligand that we class, like this one, as binding by two donors, the mean error was +9.8, with a standard deviation of 4.6. For the 22 with this case's charges, the mean error was +14.4, with a standard deviation of 6.3. For the 3 with this ion, the mean error was +9.9. For the 9 with this ligand, the mean error was +8.8, with a standard deviation of 1.9.", "log₁₀ K of binding": {"ωB97M-V": 20.1, "PBE0-D3(BJ)": 19.7, "r²SCAN-D4": 19.9, "LC-ωPBE-D3(BJ)": 20.3, "CCSD(T)": 24.2}, "agreement": "The 5 methods agree in sign, and span 4.5, or 22% of ωB97M-V's value. They share the structures and the model of the water, whose errors aren't in that spread.", "in_another_continuum": {"ωB97M-V in C-PCM": 32.5}}], "free_energy's_parts_kJ_per_mol": {"ωB97M-V energy in a vacuum": -2254.4, "ωB97M-V SMD solvation": 2158.0, "B3LYP-D4 nuclear motion, with spin and symmetry": -18.2, "total with no outer waters": -114.7, "ωB97M-V change to the model with outer waters": 41.1, "total with 12 outer waters": -73.6}, "species": [{"species": "[Bi(H₂O)₈]³⁺", "spin": "singlet", "coordination_number": 8, "shape": "square antiprismatic", "bonds_to_the_centre": [{"donor": "H₂O", "B3LYP-D4_lengths_Å": [2.504, 2.509, 2.511, 2.514, 2.514, 2.516, 2.525, 2.53], "ωB97M-V_bond_orders": [0.24, 0.24, 0.23, 0.23, 0.23, 0.23, 0.23, 0.23]}], "ωB97M-V_charges_e": {"Bi": 1.86, "H₂O, on average": 0.14}, "most_positive_proton": {"on": "O", "ωB97M-V_charge_e": 0.435, "B3LYP-D4_bond_length_Å": 0.972}, "ωB97M-V_levels_eV": {"highest filled": -11.112, "lowest empty": 0.342}, "ωB97M-V_dipole_D": 4.78, "ωB97M-V_SMD_solvation_energy_kJ_per_mol": -1848.2, "CCSD_T1_diagnostic": 0.0111, "B3LYP-D4_zero_point_energy_kJ_per_mol": 506.8, "B3LYP-D4_symmetric_stretch_of_the_bonds_to_the_centre_cm⁻¹": 307, "symmetry_number": 8, "searched": {"relaxations by the learned potential": 264, "constitutions ranked by DFT": 14, "forms that DFT began to relax": 6}, "other_forms": [{"form": "[Bi(H₂O)₉]³⁺", "spin": "singlet", "shape": "tricapped trigonal prismatic", "donors": {"H₂O": 9}, "free_energy_above_it_with_no_outer_waters_kJ_per_mol": {"ωB97M-V": 1.1, "PBE0-D3(BJ)": 6.5, "r²SCAN-D4": 0.2, "LC-ωPBE-D3(BJ)": 7.2}}, {"form": "[Bi(H₂O)₇]³⁺", "spin": "singlet", "shape": "capped trigonal prismatic", "donors": {"H₂O": 7}, "free_energy_above_it_with_no_outer_waters_kJ_per_mol": {"ωB97M-V": 16.7, "PBE0-D3(BJ)": 12.4, "r²SCAN-D4": 18.5, "LC-ωPBE-D3(BJ)": 12.3}}], "forms_compared_with_outer_waters": {"about": "Each is from its own search, and as DFT left it. Their free energies are by ωB97M-V and the learned potential's vibrations, and are unsure by about 10 kJ/mol. ", "forms": [{"form": "[Bi(H₂O)₈]³⁺", "spin": "singlet", "shape": "square antiprismatic", "donors": {"H₂O": 8}, "free_energy_kJ_per_mol": 0}, {"form": "[Bi(H₂O)₈]³⁺", "spin": "singlet", "shape": "dodecahedral", "donors": {"H₂O": 8}, "free_energy_kJ_per_mol": 7}]}, "its_clusters_with_outer_waters": [{"hydrogen_bonds_given_to_the_outer_waters": 15, "hydrogen_bonds_taken_from_them": 6, "ωB97M-V_charge_on_them_e": 0.73, "B3LYP-D4_bonds_to_the_centre_Å": {"H₂O": [2.469, 2.471, 2.498, 2.564, 2.564, 2.583, 2.588, 2.599]}, "ωB97M-V_chemical_potential_less_that_with_no_outer_waters_kJ_per_mol": -25.7}, {"hydrogen_bonds_given_to_the_outer_waters": 16, "hydrogen_bonds_taken_from_them": 6, "ωB97M-V_charge_on_them_e": 0.73, "B3LYP-D4_bonds_to_the_centre_Å": {"H₂O": [2.464, 2.497, 2.508, 2.54, 2.566, 2.571, 2.582, 2.61]}, "ωB97M-V_chemical_potential_less_that_with_no_outer_waters_kJ_per_mol": -30.3}]}, {"species": "C₂O₄²⁻", "spin": "singlet", "ωB97M-V_most_negative_donor's_charge_e": -0.78, "ωB97M-V_levels_eV": {"highest filled": -8.676, "lowest empty": 1.176}, "ωB97M-V_dipole_D": 0.0, "ωB97M-V_SMD_solvation_energy_kJ_per_mol": -932.7, "CCSD_T1_diagnostic": 0.0196, "B3LYP-D4_zero_point_energy_kJ_per_mol": 61.3, "symmetry_number": 4, "searched": {"relaxations by the learned potential": 176, "constitutions ranked by DFT": 1, "forms that DFT began to relax": 2}, "its_clusters_with_outer_waters": [{"hydrogen_bonds_given_to_the_outer_waters": 0, "hydrogen_bonds_taken_from_them": 8, "ωB97M-V_charge_on_them_e": -0.58, "ωB97M-V_chemical_potential_less_that_with_no_outer_waters_kJ_per_mol": -24.8}, {"hydrogen_bonds_given_to_the_outer_waters": 0, "hydrogen_bonds_taken_from_them": 8, "ωB97M-V_charge_on_them_e": -0.53, "ωB97M-V_chemical_potential_less_that_with_no_outer_waters_kJ_per_mol": -19.6}, {"hydrogen_bonds_given_to_the_outer_waters": 0, "hydrogen_bonds_taken_from_them": 8, "ωB97M-V_charge_on_them_e": -0.59, "ωB97M-V_chemical_potential_less_that_with_no_outer_waters_kJ_per_mol": -25.5}]}, {"species": "[Bi(C₂O₄)(H₂O)₆]⁺", "spin": "singlet", "coordination_number": 8, "shape": "square antiprismatic", "bonds_to_the_centre": [{"donor": "carboxyl O of C₂O₄", "B3LYP-D4_lengths_Å": [2.321, 2.345], "ωB97M-V_bond_orders": [0.37, 0.34]}, {"donor": "H₂O", "B3LYP-D4_lengths_Å": [2.504, 2.532, 2.576, 2.601, 2.605, 2.704], "ωB97M-V_bond_orders": [0.24, 0.23, 0.2, 0.19, 0.18, 0.14]}], "ωB97M-V_charges_e": {"Bi": 1.81, "C₂O₄": -1.52, "H₂O, on average": 0.12}, "most_positive_proton": {"on": "O", "ωB97M-V_charge_e": 0.433, "B3LYP-D4_bond_length_Å": 0.972}, "ωB97M-V_levels_eV": {"highest filled": -9.997, "lowest empty": 0.475}, "ωB97M-V_dipole_D": 29.32, "ωB97M-V_SMD_solvation_energy_kJ_per_mol": -561.3, "CCSD_T1_diagnostic": 0.0152, "B3LYP-D4_zero_point_energy_kJ_per_mol": 442.3, "symmetry_number": 1, "searched": {"relaxations by the learned potential": 660, "constitutions ranked by DFT": 94, "forms that DFT began to relax": 17}, "other_forms": [{"form": "[Bi(C₂O₄)(H₂O)₅]⁺", "spin": "singlet", "shape": "pentagonal bipyramidal", "donors": {"carboxyl O of C₂O₄": 2, "H₂O": 5}, "free_energy_above_it_with_no_outer_waters_kJ_per_mol": {"ωB97M-V": -4.6, "PBE0-D3(BJ)": -4.8, "r²SCAN-D4": -2.1, "LC-ωPBE-D3(BJ)": -7.6}}, {"form": "[Bi(C₂O₄)(H₂O)₄]⁺", "spin": "singlet", "shape": "octahedral", "donors": {"carboxyl O of C₂O₄": 2, "H₂O": 4}, "free_energy_above_it_with_no_outer_waters_kJ_per_mol": {"ωB97M-V": -3.4, "PBE0-D3(BJ)": -5.7, "r²SCAN-D4": 1.7, "LC-ωPBE-D3(BJ)": -10.2}}], "B3LYP-D4_harmonic_wavenumbers_cm⁻¹": "13 31 38 45 50 56 64 65 76 81 89 92 105 106 109 122 130 140 154 160 167 174 184 194 210 223 229 269 331 349 378 380 381 410 427 434 463 464 490 497 504 543 544 580 773 854 894 1305 1410 1560 1564 1566 1567 1570 1575 1671 1682 3737 3740 3745 3746 3748 3755 3818 3818 3824 3825 3826 3833", "B3LYP-D4_atoms_Å": "Bi 0.000 0.000 0.000; O -1.076 3.686 2.093; C -0.989 2.630 1.464; O 0.098 1.987 1.242; C -2.294 1.988 0.870; O -2.134 0.885 0.228; O -3.374 2.553 1.040; O -0.931 -0.772 -2.303; O 2.528 0.542 0.316; O 0.305 1.811 -1.742; O -1.573 -1.970 0.529; O 1.328 -2.295 -0.531; O 0.329 -0.710 2.378; H -1.478 -0.089 -2.724; H -1.525 -1.532 -2.184; H 2.655 1.469 0.578; H 3.033 0.441 -0.507; H 0.798 1.499 -2.520; H 0.830 2.547 -1.384; H -1.293 -2.766 0.049; H -2.476 -1.788 0.220; H 1.706 -2.279 -1.425; H 2.094 -2.385 0.058; H 0.498 -1.664 2.456; H 1.100 -0.274 2.780", "forms_compared_with_outer_waters": {"about": "Each is from its own search, and as DFT left it. Their free energies are by ωB97M-V and the learned potential's vibrations, and are unsure by about 10 kJ/mol. ", "forms": [{"form": "[Bi(C₂O₄)(H₂O)₆]⁺", "spin": "singlet", "shape": "dodecahedral", "donors": {"carboxyl O of C₂O₄": 2, "H₂O": 6}, "free_energy_kJ_per_mol": 0}, {"form": "[Bi(C₂O₄)(H₂O)₅]⁺", "spin": "singlet", "shape": "capped trigonal prismatic", "donors": {"carboxyl O of C₂O₄": 2, "H₂O": 5}, "free_energy_kJ_per_mol": 10}]}, "its_clusters_with_outer_waters": [{"hydrogen_bonds_given_to_the_outer_waters": 12, "hydrogen_bonds_taken_from_them": 6, "ωB97M-V_charge_on_them_e": 0.39, "B3LYP-D4_bonds_to_the_centre_Å": {"carboxyl O of C₂O₄": [2.332, 2.374], "H₂O": [2.415, 2.567, 2.596, 2.64, 2.645, 2.75]}, "ωB97M-V_chemical_potential_less_that_with_no_outer_waters_kJ_per_mol": -28.3}], "the_first_cluster's_B3LYP-D4_atoms_Å": "Bi 0.000 0.000 0.000; O -1.793 3.455 2.003; C -1.511 2.363 1.492; O -0.341 2.015 1.124; C -2.631 1.301 1.255; O -2.238 0.195 0.767; O -3.806 1.581 1.539; O -1.438 0.348 -2.133; O 2.260 0.695 1.000; O 0.949 1.992 -1.450; O -1.350 -2.224 -0.477; O 1.828 -2.023 -0.358; O 0.059 -0.922 2.231; H -1.613 1.313 -2.260; H -2.308 -0.108 -2.032; H 2.310 1.679 0.961; H 2.934 0.392 0.349; H 1.553 1.608 -2.134; H 1.501 2.556 -0.857; H -0.845 -2.757 -1.135; H -2.200 -1.968 -0.911; H 2.642 -1.539 -0.632; H 2.003 -2.355 0.555; H -0.681 -1.576 2.326; H 0.877 -1.474 2.339; O 2.061 -2.739 2.270; H 1.531 -3.541 2.522; H 2.867 -2.749 2.808; O 0.306 -4.703 2.864; H -0.490 -4.192 2.579; H 0.331 -5.481 2.287; O -5.380 -0.249 0.175; H -6.125 0.242 -0.203; H -4.874 0.416 0.705; O 2.295 3.412 0.489; H 3.124 3.898 0.371; H 1.685 4.015 0.989; O 0.551 4.977 1.901; H -0.305 4.486 1.949; H 0.335 5.819 1.473; O -3.614 -1.214 -1.654; H -4.297 -0.868 -1.019; H -4.099 -1.656 -2.366; O 3.815 -0.307 -1.065; H 3.460 0.028 -1.927; H 4.754 -0.499 -1.199; O -1.694 -2.989 2.083; H -2.625 -3.012 2.348; H -1.682 -2.830 1.104; O 0.363 -0.992 -3.764; H 0.421 -1.869 -3.326; H -0.324 -0.508 -3.250; O -1.424 3.064 -2.219; H -0.484 2.859 -1.994; H -1.396 3.487 -3.089; O 2.458 0.590 -3.230; H 2.831 0.949 -4.049; H 1.734 -0.045 -3.499; O 0.446 -3.318 -2.218; H 1.106 -3.001 -1.549; H 0.665 -4.240 -2.418"}], "run_times": ["a search by a learned potential (OrbMol-v2, with a cheap continuum), with single points by B3LYP-D4 in C-PCM water in PySCF, 3 runs (3 to 28 atoms): 18 to 416 s each on 8 vCPUs (AMD EPYC).", "relaxation of the likeliest forms by B3LYP-D4 in C-PCM water, in PySCF, 4 runs (22 to 28 atoms): 258 to 1,120 s each on 8 vCPUs (AMD EPYC, Intel Xeon).", "a search by a learned potential (OrbMol-v2, with a cheap continuum), with single points and forces by B3LYP-D4 in C-PCM water in PySCF (28 atoms): 463 s on 8 vCPUs (AMD EPYC).", "relaxation of the likeliest forms by B3LYP-D4 in C-PCM water, in PySCF, 2 runs (3 to 6 atoms): 17 to 27 s each on 4 vCPUs (AMD EPYC).", "vibrations by B3LYP-D4 in C-PCM water, in PySCF, 2 runs (3 to 6 atoms): 5 to 36 s each on 4 vCPUs (AMD EPYC).", "def2-TZVPD single points in PySCF, in four functionals in SMD water, and in ωB97M-V also in C-PCM and a vacuum, 15 runs (3 to 28 atoms): 11 to 886 s each on 4 vCPUs (AMD EPYC, Intel Xeon).", "vibrations by B3LYP-D4 in C-PCM water, in PySCF, 7 runs (19 to 28 atoms): 353 to 817 s each on 16 vCPUs (AMD EPYC, Intel Xeon).", "a search of outer waters by a learned potential (OrbMol-v2, with a cheap continuum), 9 runs (42 to 64 atoms): 415 to 1,651 s each on 32 vCPUs (AMD EPYC, Intel Xeon).", "relaxation with outer waters by B3LYP-D4 in C-PCM water, in PySCF, 8 runs (42 to 64 atoms): 591 to 2,362 s each on 16 vCPUs (AMD EPYC, Intel Xeon).", "def2-TZVPD single points in PySCF, in three functionals in SMD water, 6 runs (58 to 64 atoms): 803 to 1,168 s each on 32 vCPUs (AMD EPYC, Intel Xeon).", "vibrations with outer waters by B3LYP-D4 in C-PCM water, in PySCF, 12 runs (42 to 61 atoms): 1,340 to 4,290 s each on 32 vCPUs (AMD EPYC, Intel Xeon).", "def2-TZVPD single points in PySCF, in three functionals in SMD water, 3 runs (42 atoms): 539 to 714 s each on 16 vCPUs (AMD EPYC).", "a search by a learned potential (OrbMol-v2, with a cheap continuum), with single points by B3LYP-D4 in C-PCM water in PySCF (25 atoms): 359 s on 16 vCPUs (AMD EPYC).", "a search by a learned potential (OrbMol-v2, with a cheap continuum), with single points and forces by B3LYP-D4 in C-PCM water in PySCF, 2 runs (25 to 28 atoms): 363 to 739 s each on 16 vCPUs (AMD EPYC, Intel Xeon).", "relaxation of the likeliest forms by B3LYP-D4 in C-PCM water, in PySCF (28 atoms): 888 s on 16 vCPUs (Intel Xeon).", "def2-TZVPD single points in PySCF, in four functionals in SMD water, and in ωB97M-V also in C-PCM and a vacuum, 3 runs (25 atoms): 686 to 776 s each on 8 vCPUs (AMD EPYC, Intel Xeon).", "relaxation with outer waters by B3LYP-D4 in C-PCM water, in PySCF (61 atoms): 713 s on 32 vCPUs (AMD EPYC)."]}